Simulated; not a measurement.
{"formula": "YSeF", "space_group": "P-6m2", "property": "band gap under pressure", "method": {"name": "r²SCAN, from cells of slightly less and more volume with the shape and atoms relaxed, at 0 K", "program": "dft", "known_error": "In our tests of r²SCAN on nine mostly stiff crystals without moments, the gap's dE/d ln V was on average 1.0 eV from the measured one and its dE/dP 7 meV per GPa, though a soft crystal's error per GPa can be many times that."}, "notes": ["The remaining notes are on the crystal's structure and ground state.", "The gap in r²SCAN is typically 20 to 30% too narrow, by our tests."], "caution": "The crystal's structure or ground state is in some doubt; see the notes after the results.", "structure": {"cell": {"a": 3.974, "c": 4.008}, "sites": [["Y", "1a", 0, 0, 0], ["Se", "1d", "1/3", "2/3", 0.5], ["F", "1e", "2/3", "1/3", 0]], "relaxed_in": "r²SCAN", "starting_structure": "a calculated one from the Alexandria database"}, "values": {"gap_slope_with_pressure_meV_per_GPa": -12.8, "gap_slope_with_log_volume_eV": 1.25, "least_direct_gap_slope_with_log_volume_eV": 1.25, "hydrostatic_bulk_modulus_GPa": 98.2}, "ground_state": {"method": "r²SCAN", "program": "dft", "energy_above_hull_meV_per_atom": 25, "band_gap_eV": 1.88, "magnetic_order": "none"}, "notes_on_the_results": {"notes": ["With 2% less and more volume (steps of 0.02 in ln V), and the shape and atoms relaxed, the pressure changes by +2.05 and −1.88 GPa, which is a bulk modulus of 98.2 GPa. Each 1% of volume changes a by 0.28% and c by 0.44%.", "The r²SCAN gap changes by −27 meV when squeezed and by +23 meV when stretched, so dE/d ln V is 1.25 eV and dE/dP is −12.8 meV per GPa.", "The gap stays direct, so the least direct gap has nearly the same slope.", "The remaining notes are on the crystal's structure and ground state.", "Another structure of this formula, one from the Materials Project in space group P2_1/m, lies 12 meV per atom below the crystal."]}, "run_times": {"this_property": ["r²SCAN relaxation in a fixed cell, 5 runs (3 atoms, 900 k-points, 1 step): 8 to 10 s each on 4 vCPUs (Intel Xeon), summing to 46 s.", "r²SCAN single point with band energies, 3 runs (3 atoms, 6×6×6 k-mesh, bands at 58 k-points): 7 s each on 4 vCPUs (Intel Xeon), summing to 21 s.", "Together these used 4.5 vCPU-minutes."]}}